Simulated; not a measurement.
{"film": "amorphous In–Ga–Zn oxide (In:Ga:Zn = 2:1:2)", "defect": "one added H", "method": "Plane-wave PAW DFT in VASP 6.6.1, with the potentials In_d, Ga_d_GW, Zn, O and H, at 450 eV, in a periodic amorphous cell of about 72 metal atoms, made self-consistent at the one k-point (¼, ¼, ¼). Each run begins with a rough one in PBEsol, which in a charged cell gives a BRMIX warning, as it starts from neutral atoms. Every run is a single point at a structure that r²SCAN relaxed in our DFT code, in a cell that a learned potential had quenched. A defect's structure is a minimum from a search about one site. It needn't be the lowest there, nor its charge the stable one. The cell has one defect for about 100 O, and a uniform background cancels any charge. Its O are matched to the perfect film's by the least movement, which also names any vacant site, and a distance from the defect is from the nearest of that site and its H. The O K edge is the absorption of X-rays by one O's 1s electron, in the dipole approximation, as the mean of three polarisations. The cell is made self-consistent, without spin, with a whole 1s electron or half of one taken from that O and from the cell, in the meta-GGA r²SCAN or LAK. With that density held, the empty levels are found at four special k-points. A line's energy is its level, plus the cost in total energy of the whole hole in the same functional, plus one constant for each method, which puts crystalline ZnO's highest peak at 537.6 eV, the median of seven published spectra, which span 1.1 eV. Lines are Gaussians, 1 eV wide at half height, and there are no vibrations or excitations of a second electron. Everything is for 528 to 548 eV. The edge is where the cross-section first reaches 0.25 Mb, the mean energy is weighted by it, and a peak is a maximum that stands out by 3% of the highest. An initial-state shift is the depth of r²SCAN's 1s level with no hole, less the mean in the perfect cell. For that, the levels of the half of the atoms that lie furthest from the defect are aligned with the perfect cell's. The O is the hydroxyl's, or at a vacancy the one within 4 Å whose level the vacancy changes most, up or down. It's compared with the O at the same site of the perfect film. A film's spectrum would be the mean over all its O. The initial-state shifts aren't corrected for the charged defect's periodic images or background. In, Ga and Zn count as bonded to O within 2.65, 2.35 and 2.5 Å, and to H within 2.45, 2.2 and 2.25, and H to O within 1.3.", "film's_making": "The film is modelled by 7 cubic, periodic and stoichiometric cells of 161 atoms, with no surface and no hydrogen of their own. A learned potential cooled each from a melt, at 10 K/ps from 1,900 to 700 K, at no pressure. 1 more of this film's cells was dropped for beginning to crystallise. r²SCAN relaxed the cells to zero pressure, though a cube keeps a shear stress of about 1 GPa, and aged them: it put a vacancy (neutral, and +2) or a proton at each O, or a hydride beside each metal atom, relaxed, undid that and relaxed again, and kept any form that was over 0.04 eV lower with no O–O or metal–metal bond. A wider search can still find lower ones. A sputtered or ALD film isn't made so, and its structure may differ.", "known_errors": "At three sites in r²SCAN with a whole hole, a 3×3×3 mesh in place of the four k-points changed the cross-section by 1% on average, and moved the edge and peaks by at most 0.1 eV, though a faint peak can come or go. No larger cell was tried, and no second code has repeated a spectrum.", "lab_check": "Six measured peaks of crystalline β-Ga₂O₃, In₂O₃ and Mg(OH)₂ were compared with our nearest ones. On the scale that we had fixed beforehand, from the highest peaks of ZnO and MgO, r²SCAN's with a whole hole were 1.0 eV off on average, or 30% of the peaks' spacing, which misses our bar of 15%. That matched different peaks of MgO, so after seeing the spectra we set the scale here on ZnO alone. On it the miss is 0.5 eV (15%) with a whole hole in either functional, which is no fresh test. Half a hole does as well on the oxides, but gives no separate first peak in the hydroxide. The heights weren't checked, and we found no measured spectrum of a film like these or of a defect.", "series": "O K edges: added H atoms in amorphous In–Ga–Zn oxide (In:Ga:Zn = 2:1:2)", "cell": {"name": "cell 2, site 87", "atoms_with_no_defect": "In28 Ga14 Zn28 O91", "side_Å": 12.71, "film's_density_g/cm³": 6.03}, "charge": "+1", "hydrogen_is": "a hydroxyl", "atoms_within_4_Å_of_the_defect_or_described_below,_by_their_numbers_in_this_cell,_xyz_in_Å": "H 161: 0.00 0.00 0.00; O 157: 0.05 0.94 -0.32; O 103: -0.10 -1.56 0.84; Zn 67: 1.80 1.58 0.15; In 2: 0.35 0.47 -2.43; Ga 35: 1.46 -0.95 1.82; Ga 36: -1.30 1.36 1.67; O 140: -0.02 0.31 2.51; Zn 59: -2.23 -1.15 -0.52; O 89: -0.89 -1.28 -2.07; O 94: -2.56 0.59 0.57; O 87: 2.74 -0.04 0.80; Zn 44: -1.24 -1.46 2.50; O 136: 2.23 -0.35 -2.26; In 11: 0.71 -3.30 0.10; Zn 62: -2.85 1.69 -1.19; O 156: -0.85 3.12 1.48; O 115: -1.49 1.40 -2.93; O 114: -2.34 -2.95 0.13; In 22: 3.53 -1.12 -0.79; O 105: 2.05 -2.70 1.88; O 148: -3.47 -0.21 -1.81; O 141: 2.96 2.36 -1.14; O 108: 2.48 -2.95 -0.96", "about_this_form": ["A wider search in r²SCAN has since found a lower form at this site and charge."], "O": "atom 157", "is": "a hydroxyl's O", "neighbours_(and_how_many_O_each_metal_has)": "Zn at 1.92 Å (4 O), In at 2.18 Å (5 O); H at 0.990 Å", "from_the_defect_Å": 0.99, "in_the_perfect_film": "Ga at 1.86 Å (4 O), Zn at 1.88 Å (4 O), In at 2.10 Å (5 O)", "moved_from_there_Å": 0.49, "initial-state_shift_in_r²SCAN_eV": 0.88, "of_which_the_change_from_the_perfect_film_eV": 0.96, "absorption_in_the_perfect_film": {"cross-section_in_Mb_at_every_0.5_eV_from_528_eV": {"r²SCAN, whole hole": "0.00 0.00 0.00 0.00 0.00 0.01 0.02 0.07 0.16 0.27 0.48 0.71 0.83 0.92 1.05 1.04 0.90 0.98 1.16 1.12 0.92 0.73 0.63 0.53 0.42 0.36 0.30 0.27 0.23 0.21 0.20 0.23 0.25 0.26 0.30 0.34 0.37 0.44 0.52 0.55 0.51", "r²SCAN, half a hole": "0.00 0.00 0.00 0.00 0.01 0.02 0.06 0.10 0.16 0.29 0.46 0.56 0.66 0.87 1.00 0.93 0.92 1.12 1.31 1.40 1.25 1.09 0.99 0.81 0.64 0.50 0.41 0.35 0.30 0.26 0.26 0.28 0.28 0.31 0.34 0.36 0.41 0.50 0.58 0.58 0.52", "LAK, whole hole": "0.00 0.00 0.00 0.00 0.00 0.01 0.03 0.08 0.16 0.26 0.47 0.69 0.80 0.92 1.09 1.05 0.88 0.93 1.09 1.08 0.90 0.70 0.60 0.52 0.41 0.34 0.29 0.26 0.23 0.21 0.20 0.22 0.25 0.26 0.30 0.34 0.37 0.44 0.51 0.54 0.49"}, "peaks_in_eV_(and_Mb)": {"r²SCAN, whole hole": "535.2 (1.08), 537.1 (1.17), 547.4 (0.55)", "r²SCAN, half a hole": "535.0 (1.00), 537.4 (1.40), 547.2 (0.59)", "LAK, whole hole": "535.2 (1.11), 537.2 (1.11), 547.4 (0.54)"}, "edge_eV": {"r²SCAN, whole hole": 532.41, "r²SCAN, half a hole": 532.39, "LAK, whole hole": 532.45}, "mean_energy_eV": {"r²SCAN, whole hole": 538.6, "r²SCAN, half a hole": 538.85, "LAK, whole hole": 538.6}}, "absorption_with_the_defect": {"cross-section_in_Mb_at_every_0.5_eV_from_528_eV": {"r²SCAN, whole hole": "0.00 0.00 0.00 0.00 0.00 0.00 0.00 0.00 0.01 0.04 0.10 0.19 0.34 0.54 0.68 0.73 0.89 1.20 1.40 1.49 1.54 1.49 1.21 0.88 0.66 0.57 0.51 0.45 0.41 0.35 0.30 0.28 0.28 0.28 0.28 0.28 0.28 0.30 0.34 0.39 0.42", "r²SCAN, half a hole": "0.00 0.00 0.00 0.00 0.00 0.00 0.00 0.01 0.02 0.06 0.11 0.18 0.32 0.45 0.52 0.57 0.71 0.88 1.02 1.10 1.17 1.32 1.56 1.56 1.34 1.08 0.88 0.76 0.63 0.50 0.44 0.41 0.38 0.37 0.35 0.33 0.33 0.35 0.41 0.46 0.47", "LAK, whole hole": "0.00 0.00 0.00 0.00 0.00 0.00 0.00 0.00 0.01 0.03 0.09 0.18 0.30 0.49 0.64 0.71 0.89 1.20 1.42 1.51 1.50 1.45 1.22 0.90 0.65 0.54 0.50 0.44 0.40 0.35 0.30 0.28 0.28 0.27 0.28 0.29 0.30 0.30 0.33 0.37 0.39"}, "peaks_in_eV_(and_Mb)": {"r²SCAN, whole hole": "538.1 (1.54)", "r²SCAN, half a hole": "539.2 (1.60)", "LAK, whole hole": "537.7 (1.51)"}, "edge_eV": {"r²SCAN, whole hole": 533.72, "r²SCAN, half a hole": 533.78, "LAK, whole hole": 533.82}, "mean_energy_eV": {"r²SCAN, whole hole": 539.18, "r²SCAN, half a hole": 539.84, "LAK, whole hole": 539.2}}, "change_from_the_perfect_film_eV": {"edge": {"r²SCAN, whole hole": 1.31, "r²SCAN, half a hole": 1.39, "LAK, whole hole": 1.37}, "mean energy": {"r²SCAN, whole hole": 0.58, "r²SCAN, half a hole": 0.99, "LAK, whole hole": 0.6}}, "run_times": ["r²SCAN ground state, with core levels and field gradients, in VASP, 2 runs (161 to 162 atoms): 639 to 784 s each on 16 vCPUs (AMD EPYC).", "r²SCAN single point with a core hole, and its absorption at that density, in VASP, 2 runs (161 to 162 atoms): 1,794 to 2,136 s each on 16 vCPUs (Intel Xeon).", "r²SCAN single point with half a core hole, and its absorption at that density, in VASP, 2 runs (161 to 162 atoms): 1,415 to 2,302 s each on 16 vCPUs (AMD EPYC, Intel Xeon).", "LAK single point with a core hole, and its absorption at that density, in VASP, 2 runs (161 to 162 atoms): 2,590 to 2,734 s each on 16 vCPUs (AMD EPYC).", "LAK ground state, with core levels and field gradients, in VASP, 2 runs (161 to 162 atoms): 600 to 860 s each on 16 vCPUs (Intel Xeon)."]}